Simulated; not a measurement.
{"film": "amorphous In–Ga–Zn oxide (In:Ga:Zn = 1:2:1)", "defect": "one added H", "series": "Added H atoms in amorphous In–Ga–Zn oxide (In:Ga:Zn = 1:2:1), from site to site", "method": "Plane-wave PAW DFT in our DFT code, at the one k-point (¼, ¼, ¼) and at the film's own fixed lattice. r²SCAN found the structures, with the middle of a smooth cutoff at 330 eV in the searches and then at 540 eV. HSE06, DD-PBE0 and HISS are single points at those structures, at 510 eV. DD-PBE0 has 1/ε∞ = 0.287 of exact exchange, by the film's calculated ε∞, and HISS is a double range-separated hybrid. An even number of electrons was relaxed without spin, and then tested for a lower magnetic state in r²SCAN, but in the hybrids only at saddles with a narrow gap. \"HSE06, relaxed\" is no single point, but has each structure converged again in HSE06. At each charge DFT relaxed starting structures about the site, and for a full shell that stayed there a learned potential proposed more. The lowest form at the site was taken, which needn't be the lowest in the cell. Where hops were searched, it then settled, step by step, into any lower minimum that it reaches with its electrons kept, either over less than 0.2 eV or, if that minimum is no hop away, by a way no higher than its lowest hop. Values are for the settled form unless they say otherwise. H was searched throughout one sphere, of radius 3.5 Å about an O, so its forms lie at different places. At +1 it's a hydroxyl. At −1 it was searched as H⁻ on metal, and separately as a hydroxyl beside two electrons that metals trap within 4.2 Å of the H, and a level takes the lower of those in each method unless it says otherwise. That second search mostly began by drawing two metals together as the O between them made way. It had no learned potential, hops or settling, so how fast its form arises is unknown, and charge 0 wasn't started from it. A hop moves an O or H by over 1.5 Å to another site, or changes what an H is bonded to. It keeps any trapped electrons at every minimum and saddle on its way, and in r²SCAN has a barrier back of at least 0.15 eV. Its barrier is r²SCAN's highest saddle over the start, with no zero-point energy or correction for images. Where it has several, those within 0.1 eV of that one were tested too, and some lower ones, as where its prefactor is large. Its rate adds the waiting time over any of them that lengthens the wait by a quarter or more in some method. An untested one may still be the slowest. A rate is along that one way, and counts no time in any minimum but the start. A hop's end may fall further. A single hop may be undone, so these aren't the activation energies of diffusion. Climbing-image nudged elastic bands (NEBs) ran towards the likeliest neighbouring minima. A saddle was sought at each hump, and any that converged was relaxed down both sides, until saddles, or NEBs with no hump, joined the two ends, or a few rounds had run. The lowest hops found are given, with each sort of end in turn. Rates are from harmonic transition-state theory with quantum modes and no thermal expansion, times Skodje and Truhlar's tunnelling factor for a parabolic barrier. A prefactor is one saddle's rate divided by exp(−barrier/kT), so it includes the zero-point energy, which the barrier leaves out. Every method's rate has r²SCAN's prefactor, in which any other mode within 15 cm⁻¹ of zero counts as 15. The modes are the whole cell's, at the lower cutoff. Structures and charges are r²SCAN's. In, Ga and Zn count as bonded to O within 2.65, 2.35 and 2.5 Å, and to H within 2.45, 2.2 and 2.25. A bond to O is broken or made if it passes that by 0.15 Å on both sides. Coordinates are in Å from the O, the vacant site, the H or the middle of two H.", "film's_making": "The film is modelled by 8 cubic, periodic and stoichiometric cells of 171 atoms, with no surface and no hydrogen of their own. A learned potential cooled each from a melt, at 10 K/ps from 1,900 to 700 K, at no pressure. r²SCAN relaxed the cells to zero pressure, though a cube keeps a shear stress of about 1 GPa, and aged them: it put a vacancy (neutral, and +2) or a proton at each O, or a hydride beside each metal atom, relaxed, undid that and relaxed again, and kept any form that was over 0.04 eV lower with no O–O or metal–metal bond. A wider search can still find lower ones. A sputtered or ALD film isn't made so, and its structure may differ.", "known_errors": "At 34 sites r²SCAN's search was repeated with twice the effort and another seed. Of their 50 lowest barriers, 37 stayed within 0.05 eV. The rest moved by a median of 24%, and three several-fold, mostly as the defect began in another form. At the full cutoff and with opposite finite differences, 12 hops' r²SCAN prefactors moved by 0.08 of a decade (root mean square; 20%), but the harmonic approximation itself wasn't tested. Converged again in cells eight times as large, in r²SCAN at the lower cutoff, 61 barriers moved by 0.10 eV (root mean square; 12% of their mean), and most where the defect rearranges the film widely. Nine more had saddles whose filled level lay over r²SCAN's conduction edge or within 0.3 eV of it, and at least four of those ionised. Even with their electrons kept at the defect, the nine fell by 25% on average (17% in HSE06 at those structures), and two by over 75%. At the same structures, 31 r²SCAN barriers differed in VASP by 0.05 eV (root mean square; 6%). Against the RPA at the same structures, 36 barriers of defects with H were on average 12% lower in r²SCAN, and 7 to 8% in HSE06 and DD-PBE0, while HISS's scattered by 12%. For 24 of bare vacancies, the root mean square difference was 5% in HSE06 and DD-PBE0, 10% in r²SCAN and 14% in HISS. ", "lab_check": "We found no measurement of single hops in a film, or of H⁻'s, so only H⁺'s long-range diffusion was tested. For H⁺ in crystalline In₂O₃, HSE06's diffusivity at 450 °C was 6 times the measured one, within our bar of 30 times, but its activation energy was 44% (0.21 eV) too high, which misses our bar of 25%. In amorphous InGaZnO₄, HSE06's diffusivity (a geometric mean of eight cells) was off from four measured ones by a factor of 12 (from the logarithms' root mean square), within the bar of 30, being about 12 times too low at 100 °C and 19 times too high at 400. Its activation energy was 54% (0.44 eV) over the slope through those four, which misses the bar of 25%, and the other methods' were 46 to 68% over. The search was widened after the first comparison, in which HSE06 had a factor of 14 and 61%. The four are from one study, by way of a later paper's figure, of films rich in H whose ratio we took to be 1:1:1, and don't lie on one line: deuterium's slope up to 200 °C is 0.89 eV, and H's from 300 °C is 1.29. In crystalline ZnO, where we set no bar as measured slopes disagree, HSE06's diffusivity at 300 °C was about 85 times two measured ones, which traps may lower. Models of films' anneals and transistors' drift that were built on like calculations have missed their tests against measurements.", "cell": {"atoms": "In18 Ga36 Zn18 O99", "side_Å": 12.93, "film's_density_g/cm³": 5.66}, "site": "cell 8, site 122, an O that was chosen at random, apart from its cell's others", "charges": [{"charge": "+1", "start": {"hydrogen_is": "a hydroxyl", "hydrogen": [{"nearest_O_Å": 0.984, "next_O_Å": 1.85, "between_those_O_Å": 2.76, "nearest_O's_metals": "Ga at 1.89 Å (4 O), Ga at 1.97 Å (5 O)", "Bader_charge_e": 0.61}]}, "search": "17 relaxations at neighbouring places, 15 NEBs and 23 saddles", "hops": [{"hop": "the proton moves to another O", "saddles_on_the_way": 3, "H_moves_Å": [1.91], "film's_change": {"furthest_move": "Ga by 0.65 Å", "move_over_0.5_Å": "1 Ga, 1 In and 2 O", "bonds_broken": "2 Ga–O", "bonds_made": "1 In–O and 1 Ga–O"}, "saddle": {"its_unstable_mode_moves_most": "H", "hydrogen": [{"nearest_O_Å": 1.18, "next_O_Å": 1.36, "between_those_O_Å": 2.52, "nearest_O's_metals": "Ga at 1.89 Å (4 O), Zn at 2.08 Å (5 O), In at 2.23 Å (5 O)", "Bader_charge_e": 0.62}], "atoms_within_3.5_Å_of_the_moving_H_xyz": "H 0.00 0.00 0.00; O -0.04 0.52 1.06; O 0.22 -0.34 -1.30; Ga 1.71 1.23 1.14; O -2.42 0.26 -0.16; Ga 1.45 0.90 -1.90; In -1.60 2.01 0.48; O 1.50 2.11 -0.45; Ga -0.62 -1.91 -2.01; Ga -2.51 -1.48 0.49; O -1.28 -2.66 -0.19; Zn -0.98 0.39 2.91; O 3.29 0.30 0.89", "imaginary_wavenumber_cm⁻¹": 948}, "end": {"hydrogen_is": "a hydroxyl", "hydrogen": [{"nearest_O_Å": 0.973, "next_O_Å": 2.41, "between_those_O_Å": 3.08, "nearest_O's_metals": "Ga at 1.92 Å (4 O), Zn at 2.08 Å (5 O), In at 2.31 Å (5 O)", "Bader_charge_e": 0.62}]}, "end_over_the_start_eV": {"r²SCAN": 0.5, "HSE06": 0.52, "DD-PBE0": 0.52, "HISS": 0.53, "HSE06, relaxed": 0.5}, "barrier_eV": {"r²SCAN": 0.7, "HSE06": 0.77, "DD-PBE0": 0.81, "HISS": 0.94, "HSE06, relaxed": 0.77}, "barrier's_range_across_methods": {"eV": 0.24, "percent_of_their_mean": 30}, "repeats": [{"method": "Exact exchange with RPA correlation in our DFT code, on r²SCAN's orbitals, with a screening cutoff of 200 eV and at the same k-point and structures. The program warns of so coarse a mesh, but in one InGaZnO₄ cell a 2×2×2 one moved a level and two barriers by under 0.01 eV (about 1% of a barrier).", "barrier_eV": 0.8}], "zero-point_change_eV": -0.15, "other_saddles_that_slow_it": [{"over_r²SCAN's_highest_eV": {"r²SCAN": -0.09, "HSE06": -0.09, "DD-PBE0": -0.11, "HISS": -0.17}, "imaginary_wavenumber_cm⁻¹": 105, "zero-point_change_eV": -0.05, "prefactor_THz": {"100 °C": 24.0, "250 °C": 21.0, "400 °C": 20.0}}, {"over_r²SCAN's_highest_eV": {"r²SCAN": -0.11, "HSE06": -0.11, "DD-PBE0": -0.13, "HISS": -0.19}, "imaginary_wavenumber_cm⁻¹": 44, "zero-point_change_eV": -0.04, "prefactor_THz": {"100 °C": 7.1, "250 °C": 6.0, "400 °C": 5.7}}], "rates": {"100 °C": {"prefactor_THz": 330.0, "log10_of_the_rate_per_second": {"r²SCAN": 4.5, "HSE06": 3.6, "DD-PBE0": 3.2, "HISS": 1.8, "HSE06, relaxed": 3.6}, "range_in_decades": 2.7, "H's_rate_over_D's": 1.6}, "250 °C": {"prefactor_THz": 110.0, "log10_of_the_rate_per_second": {"r²SCAN": 6.8, "HSE06": 6.1, "DD-PBE0": 5.8, "HISS": 4.9, "HSE06, relaxed": 6.1}, "range_in_decades": 1.9, "H's_rate_over_D's": 1.4}, "400 °C": {"prefactor_THz": 59.0, "log10_of_the_rate_per_second": {"r²SCAN": 8.0, "HSE06": 7.5, "DD-PBE0": 7.3, "HISS": 6.6, "HSE06, relaxed": 7.5}, "range_in_decades": 1.4, "H's_rate_over_D's": 1.3}}, "notes": ["Its rates, and H's over D's (in r²SCAN), count the other saddles given too, while the barrier and the prefactor beside them are those of r²SCAN's highest alone. A height over it is from single points at both saddles, as the search left them, with spin tested only at a narrow gap. Relaxed HSE06 takes HSE06's."]}, {"hop": "the proton moves to another O", "saddles_on_the_way": 1, "H_moves_Å": [3.05], "film's_change": {"furthest_move": "O by 0.43 Å"}, "saddle": {"its_unstable_mode_moves_most": "H", "hydrogen": [{"nearest_O_Å": 1.172, "next_O_Å": 1.31, "between_those_O_Å": 2.36, "nearest_O's_metals": "Ga at 1.84 Å (4 O), Ga at 2.06 Å (5 O), Ga at 2.14 Å (5 O)", "Bader_charge_e": 0.62}], "atoms_within_3.5_Å_of_the_moving_H_xyz": "H 0.00 0.00 0.00; O -0.20 -1.14 -0.17; O -0.52 1.20 -0.15; Ga -1.87 -0.04 -0.67; Ga 1.14 -1.96 -1.12; O -2.40 -0.77 1.11; Ga 0.39 2.74 -0.45; Ga -1.31 -2.31 1.23; O 2.70 -1.00 -1.31; O 1.19 1.12 -2.71; O -2.00 -0.44 -2.50; O 0.19 -2.30 2.35", "imaginary_wavenumber_cm⁻¹": 978}, "end": {"hydrogen_is": "a hydroxyl", "hydrogen": [{"nearest_O_Å": 0.971, "next_O_Å": 2.35, "between_those_O_Å": 2.75, "nearest_O's_metals": "Ga at 1.88 Å (4 O), Ga at 2.04 Å (5 O)", "Bader_charge_e": 0.61}]}, "end_over_the_start_eV": {"r²SCAN": 0.67, "HSE06": 0.69, "DD-PBE0": 0.69, "HISS": 0.69, "HSE06, relaxed": 0.68}, "barrier_eV": {"r²SCAN": 0.93, "HSE06": 0.92, "DD-PBE0": 0.95, "HISS": 1.02, "HSE06, relaxed": 0.92}, "barrier's_range_across_methods": {"eV": 0.1, "percent_of_their_mean": 10}, "zero-point_change_eV": -0.13, "rates": {"100 °C": {"prefactor_THz": 520.0, "log10_of_the_rate_per_second": {"r²SCAN": 2.2, "HSE06": 2.2, "DD-PBE0": 1.9, "HISS": 0.9, "HSE06, relaxed": 2.3}, "range_in_decades": 1.3, "H's_rate_over_D's": 4.4}, "250 °C": {"prefactor_THz": 150.0, "log10_of_the_rate_per_second": {"r²SCAN": 5.3, "HSE06": 5.3, "DD-PBE0": 5.0, "HISS": 4.3, "HSE06, relaxed": 5.3}, "range_in_decades": 0.9, "H's_rate_over_D's": 2.9}, "400 °C": {"prefactor_THz": 78.0, "log10_of_the_rate_per_second": {"r²SCAN": 7.0, "HSE06": 7.0, "DD-PBE0": 6.8, "HISS": 6.3, "HSE06, relaxed": 7.0}, "range_in_decades": 0.7, "H's_rate_over_D's": 2.3}}}, {"hop": "the proton moves to another O", "saddles_on_the_way": 1, "H_moves_Å": [2.6], "film's_change": {"furthest_move": "O by 0.81 Å", "move_over_0.5_Å": "2 O", "bonds_broken": "2 Ga–O"}, "saddle": {"its_unstable_mode_moves_most": "H", "hydrogen": [{"nearest_O_Å": 1.242, "next_O_Å": 1.29, "between_those_O_Å": 2.46, "nearest_O's_metals": "Ga at 1.86 Å (4 O), Ga at 1.87 Å (4 O)", "Bader_charge_e": 0.62}], "atoms_within_3.5_Å_of_the_moving_H_xyz": "H 0.00 0.00 0.00; O 0.42 0.70 -0.94; O -0.75 -0.94 0.48; Ga -0.43 -0.64 -1.93; Ga -2.25 0.02 1.03; O 0.62 -2.08 -1.42; O 0.01 1.92 2.01; O -2.20 1.72 0.30; Ga -0.09 -2.83 0.20; Ga 1.52 2.15 -1.30; O -2.28 -0.27 -1.85; O 1.41 -2.87 1.31; Ga 1.75 2.43 1.81", "imaginary_wavenumber_cm⁻¹": 1323}, "end": {"hydrogen_is": "a hydroxyl", "hydrogen": [{"nearest_O_Å": 0.97, "next_O_Å": 2.63, "between_those_O_Å": 3.35, "nearest_O's_metals": "Ga at 1.91 Å (5 O), Ga at 2.04 Å (5 O)", "Bader_charge_e": 0.6}]}, "end_over_the_start_eV": {"r²SCAN": 0.35, "HSE06": 0.38, "DD-PBE0": 0.39, "HISS": 0.42, "HSE06, relaxed": 0.37}, "barrier_eV": {"r²SCAN": 1.06, "HSE06": 1.09, "DD-PBE0": 1.14, "HISS": 1.25, "HSE06, relaxed": 1.09}, "barrier's_range_across_methods": {"eV": 0.19, "percent_of_their_mean": 17}, "zero-point_change_eV": -0.15, "rates": {"100 °C": {"prefactor_THz": 5200.0, "log10_of_the_rate_per_second": {"r²SCAN": 1.4, "HSE06": 1.0, "DD-PBE0": 0.4, "HISS": -1.1, "HSE06, relaxed": 1.0}, "range_in_decades": 2.5, "H's_rate_over_D's": 8.6}, "250 °C": {"prefactor_THz": 750.0, "log10_of_the_rate_per_second": {"r²SCAN": 4.7, "HSE06": 4.4, "DD-PBE0": 3.9, "HISS": 2.9, "HSE06, relaxed": 4.4}, "range_in_decades": 1.8, "H's_rate_over_D's": 3.7}, "400 °C": {"prefactor_THz": 330.0, "log10_of_the_rate_per_second": {"r²SCAN": 6.6, "HSE06": 6.3, "DD-PBE0": 6.0, "HISS": 5.2, "HSE06, relaxed": 6.4}, "range_in_decades": 1.4, "H's_rate_over_D's": 2.7}}}]}, {"charge": "−1", "start": {"hydrogen_is": "H on metal", "hydrogen": [{"nearest_O_Å": 2.727, "its_metals": "Ga at 1.54 Å (3 O)", "Bader_charge_e": -0.38}]}, "search": "22 relaxations at neighbouring places, 18 NEBs and 20 saddles", "hops": [{"hop": "from H on metal to a hydroxyl", "saddles_on_the_way": 1, "H_moves_Å": [2.12], "film's_change": {"furthest_move": "Zn by 1.13 Å", "move_over_0.5_Å": "1 Zn, 1 Ga and 2 O", "bonds_broken": "1 In–O, 2 Ga–O and 1 Zn–O", "bonds_made": "1 Zn–O"}, "saddle": {"its_unstable_mode_moves_most": "H", "hydrogen": [{"nearest_O_Å": 1.304, "next_O_Å": 2.36, "between_those_O_Å": 2.82, "nearest_O's_metals": "Ga at 1.86 Å (5 O), Zn at 2.15 Å (5 O), In at 2.36 Å (7 O)", "its_metals": "Ga at 1.74 Å (3 O)", "Bader_charge_e": 0.14}], "atoms_within_3.5_Å_of_the_moving_H_xyz": "H 0.00 0.00 0.00; O -0.23 -1.08 -0.70; Ga -0.34 1.55 0.71; Ga 1.50 -1.69 -0.35; O -2.22 0.78 0.01; Zn -1.74 -0.06 -1.84; O -0.43 1.42 -2.24; Ga 1.39 1.04 -2.29; O 2.33 -0.44 -1.71; O 0.66 -0.70 2.95; O 0.92 -2.73 1.36; In -3.02 -1.09 0.73; O -0.52 3.29 -0.04; O -0.67 2.08 2.55; O 3.01 -1.44 0.77; Zn -0.51 -2.31 2.55", "imaginary_wavenumber_cm⁻¹": 1169}, "end": {"hydrogen_is": "a hydroxyl", "hydrogen": [{"nearest_O_Å": 0.973, "next_O_Å": 2.09, "between_those_O_Å": 2.95, "nearest_O's_metals": "Ga at 1.89 Å (5 O), In at 2.24 Å (6 O)", "Bader_charge_e": 0.61}], "trapped_electrons": {"of_the_highest_filled_level": "Ga with 3 O has 43% (and gains 1.08 e)"}}, "end_over_the_start_eV": {"r²SCAN": 0.68, "HSE06": 0.66, "DD-PBE0": 0.71, "HISS": 0.87, "HSE06, relaxed": 0.65}, "barrier_eV": {"r²SCAN": 1.25, "HSE06": 1.3, "DD-PBE0": 1.35, "HISS": 1.5, "HSE06, relaxed": 1.3}, "barrier's_range_across_methods": {"eV": 0.25, "percent_of_their_mean": 19}, "repeats": [{"method": "Exact exchange with RPA correlation in our DFT code, on r²SCAN's orbitals, with a screening cutoff of 200 eV and at the same k-point and structures. The program warns of so coarse a mesh, but in one InGaZnO₄ cell a 2×2×2 one moved a level and two barriers by under 0.01 eV (about 1% of a barrier).", "barrier_eV": 1.5}], "zero-point_change_eV": -0.09, "rates": {"100 °C": {"prefactor_THz": 730.0, "log10_of_the_rate_per_second": {"r²SCAN": -2.0, "HSE06": -2.7, "DD-PBE0": -3.4, "HISS": -5.4, "HSE06, relaxed": -2.7}, "range_in_decades": 3.4, "H's_rate_over_D's": 3.5}, "250 °C": {"prefactor_THz": 250.0, "log10_of_the_rate_per_second": {"r²SCAN": 2.3, "HSE06": 1.9, "DD-PBE0": 1.4, "HISS": -0.1, "HSE06, relaxed": 1.9}, "range_in_decades": 2.4, "H's_rate_over_D's": 2.2}, "400 °C": {"prefactor_THz": 160.0, "log10_of_the_rate_per_second": {"r²SCAN": 4.8, "HSE06": 4.5, "DD-PBE0": 4.1, "HISS": 3.0, "HSE06, relaxed": 4.5}, "range_in_decades": 1.9, "H's_rate_over_D's": 1.8}}, "notes": ["At the end, in r²SCAN, the highest filled level lies over the conduction edge or within 0.3 eV of it, so in a larger cell the band may take its electrons."]}, {"hop": "H moves among the metals", "saddles_on_the_way": 1, "H_moves_Å": [2.18], "film's_change": {"furthest_move": "O by 1.91 Å", "move_over_0.5_Å": "4 O, 1 Zn and 1 Ga", "bonds_broken": "1 In–O, 2 Ga–O and 1 Zn–O", "bonds_made": "3 Ga–O and 1 Zn–O"}, "saddle": {"its_unstable_mode_moves_most": "H", "hydrogen": [{"nearest_O_Å": 2.349, "its_metals": "Ga at 1.67 Å (4 O), Ga at 2.11 Å (4 O)", "Bader_charge_e": -0.49}], "atoms_within_3.5_Å_of_the_moving_H_xyz": "H 0.00 0.00 0.00; Ga -0.62 0.20 1.54; Ga -1.10 1.17 -1.37; O -1.42 1.83 0.39; O -0.08 -0.07 -2.38; O -0.11 -1.63 1.82; Ga 1.34 -2.03 0.60; O 0.13 -2.78 -0.71; O 0.58 1.12 2.61; Ga 0.97 -1.63 -2.25; O 2.40 -1.73 -1.02; Zn -1.30 -2.88 0.58; O -2.31 0.07 2.41; O 2.74 -1.19 1.66; Zn 0.05 3.40 0.66; O -2.81 0.51 -1.97; O 1.26 3.14 -0.79", "imaginary_wavenumber_cm⁻¹": 111}, "end": {"hydrogen_is": "H on metal", "hydrogen": [{"nearest_O_Å": 2.384, "its_metals": "Ga at 1.71 Å (5 O), Ga at 1.92 Å (4 O)", "Bader_charge_e": -0.49}]}, "end_over_the_start_eV": {"r²SCAN": 1.39, "HSE06": 1.46, "DD-PBE0": 1.54, "HISS": 1.84, "HSE06, relaxed": 1.45}, "barrier_eV": {"r²SCAN": 1.55, "HSE06": 1.62, "DD-PBE0": 1.71, "HISS": 2.02, "HSE06, relaxed": 1.62}, "barrier's_range_across_methods": {"eV": 0.47, "percent_of_their_mean": 28}, "zero-point_change_eV": -0.11, "rates": {"100 °C": {"prefactor_THz": 480.0, "log10_of_the_rate_per_second": {"r²SCAN": -6.3, "HSE06": -7.2, "DD-PBE0": -8.4, "HISS": -12.6, "HSE06, relaxed": -7.2}, "range_in_decades": 6.4, "H's_rate_over_D's": 1.2}, "250 °C": {"prefactor_THz": 270.0, "log10_of_the_rate_per_second": {"r²SCAN": -0.5, "HSE06": -1.2, "DD-PBE0": -2.0, "HISS": -5.1, "HSE06, relaxed": -1.2}, "range_in_decades": 4.5, "H's_rate_over_D's": 1.1}, "400 °C": {"prefactor_THz": 210.0, "log10_of_the_rate_per_second": {"r²SCAN": 2.7, "HSE06": 2.2, "DD-PBE0": 1.5, "HISS": -0.8, "HSE06, relaxed": 2.2}, "range_in_decades": 3.5, "H's_rate_over_D's": 1.1}}}]}], "note_on_the_runs": "A run of rough relaxations has up to four, with the time of all and the steps of the longest.", "run_times": ["rough r²SCAN relaxations of a search, in our DFT code, 11 runs (172 atoms): 83 to 574 s each on 8 vCPUs (AMD EPYC).", "rough r²SCAN bands, with their saddles and descents, in our DFT code, 33 runs (172 atoms): 218 to 1,869 s each on 8 vCPUs (AMD EPYC).", "r²SCAN saddle search and single point, in our DFT code, 5 runs (172 atoms): 272 to 353 s each on 8 vCPUs (AMD EPYC).", "single points in HSE06, DD-PBE0, HISS, with the search for lower states, in our DFT code, 10 runs (172 atoms): 39 to 57 s each on one H200.", "HSE06 saddle search and single point, in our DFT code, 5 runs (172 atoms): 27 to 39 s each on one H200.", "r²SCAN relaxation and single point, in our DFT code, 5 runs (172 atoms): 252 to 303 s each on 8 vCPUs (AMD EPYC).", "HSE06 relaxation and single point, in our DFT code, 5 runs (172 atoms): 23 to 29 s each on one H200.", "the whole cell's rough r²SCAN force constants, by finite differences, in our DFT code, 7 runs (172 atoms): 176 to 201 s each on one H200.", "single point with r²SCAN, then the RPA, in our DFT code, 4 runs (172 atoms): 88 to 95 s each on one H200.", "the whole cell's rough r²SCAN force constants, by finite differences, in our DFT code, 2 runs (172 atoms): 183 to 225 s each on one H100.", "single points in r²SCAN, HSE06, DD-PBE0, HISS, with the search for lower states, in our DFT code, 3 runs (172 atoms): 42 to 47 s each on one H100."]}